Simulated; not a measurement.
{"formula": "Nb4Al2C", "space_group": "Fd-3m", "property": "electric field gradients and quadrupole couplings", "method": {"name": "r²SCAN", "program": "dft", "known_error": "In our tests on 74 crystals, 83 quadrupole couplings of various elements lay typically 10% from the measured ones, and within 25% four times in five, though small ones can be far off."}, "notes": ["The gradients are for atoms at rest. Vzz is the tensor's principal value of largest size. A coupling is the size of eQVzz/h, for the isotope's tabulated quadrupole moment Q (Stone, IAEA, INDC(NDS)-0833, 2021). A site's number counts its element's sites in the structure's order."], "caution": "Some of these results are doubtful; see the notes after them.", "values": {"sites": {"Nb1": {"Vzz_1e21_V_per_m2": 16.9, "asymmetry": 0.0, "isotope": "93Nb", "quadrupole_coupling_size_MHz": 131, "highest_NQR_line_MHz": 21.8}, "Nb2": {"Vzz_1e21_V_per_m2": 6.89, "asymmetry": 0.56, "isotope": "93Nb", "quadrupole_coupling_size_MHz": 53.3, "highest_NQR_line_MHz": 8.65}, "Al": {"Vzz_1e21_V_per_m2": 1.02, "asymmetry": 0.0, "Vzz_axis": "along ⟨111⟩", "isotope": "27Al", "quadrupole_coupling_size_MHz": 3.62, "highest_NQR_line_MHz": 1.09}, "C": {"Vzz_1e21_V_per_m2": -0.47, "asymmetry": 0.0}}}, "structure": {"origin_choice": 2, "cell": {"a": 11.98}, "sites": [["Nb", "16c", 0, 0, 0], ["Nb", "48f", 0.4329, 0.125, 0.125], ["Al", "32e", 0.2157, 0.2157, 0.2157], ["C", "16d", 0.5, 0.5, 0.5]], "relaxed_in": "r²SCAN", "starting_structure": "a calculated one from the Alexandria database"}, "ground_state": {"method": "r²SCAN", "program": "dft", "energy_above_hull_meV_per_atom": 67, "magnetic_order": "none"}, "notes_on_the_results": {"notes": ["Among the atoms of Al, Vzz lies along 4 different directions.", "By Löwdin's projections, Al's p orbital along the axis of Vzz holds 0.75 electrons, and the two across it 0.81 each on average. These counts move charge from anions to cations, so they compare only between sites with like neighbours, and to about 0.03 electron. In our tests an imbalance of under 0.2 electron followed the gradient poorly.", "At Nb1, Nb2 and C, a coarser mesh of k-points may change the gradient by up to a quarter, or by 0.04 × 10²¹ V/m² where it is small."]}, "run_times": {"this_property": ["r²SCAN single point with electric field gradients (28 atoms, 6×6×6 k-mesh): 8 s on 16 vCPUs (AMD EPYC).", "r²SCAN single point with electric field gradients (28 atoms, 5×5×5 k-mesh): 15 s on 4 vCPUs (AMD EPYC).", "r²SCAN single point (28 atoms, 6×6×6 k-mesh): 10 s on 16 vCPUs (AMD EPYC).", "Together these used 5.8 vCPU-minutes."]}}